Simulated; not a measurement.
{"formula": "Y3Si2O8Cl", "space_group": "Pnma", "property": "effective masses", "method": {"name": "r²SCAN without spin–orbit coupling or phonons, as the bare bands' conductivity masses, averaged over each edge's carriers at 300 K", "program": "The DFT code and BoltzTraP2 26.3.1", "known_error": "We have no test on bands as narrow as its holes', whose masses depend strongly on the functional, and whose real carriers often hop as small polarons, while in our tests the electrons' masses of 12 semiconductors were 8% off HSE06's."}, "notes": ["A carrier's mass is the harmonic mean over directions.", "The distance to the next band is the least at one k-point, among the states within 0.1 eV of the edge.", "Coordinates of k are in the reciprocal axes of the conventional cell.", "The remaining notes are on the crystal's structure and ground state.", "The gap in r²SCAN is typically 20 to 30% too narrow, by our tests."], "caution": "The crystal's structure or ground state is in some doubt; see the notes after the results.", "structure": {"cell": {"a": 6.854, "b": 17.755, "c": 6.182}, "sites": [["Y", "4c", 0.2074, 0.25, 0.1163], ["Y", "8d", 0.0136, 0.5903, 0.3725], ["Si", "8d", 0.0225, 0.5997, 0.8785], ["O", "8d", 0.0112, 0.5306, 0.7098], ["O", "8d", 0.0331, 0.6759, 0.725], ["O", "8d", 0.1684, 0.1178, 0.9689], ["O", "8d", 0.1961, 0.5947, 0.0537], ["Cl", "4c", 0.4591, 0.25, 0.7622]], "relaxed_in": "r²SCAN", "starting_structure": "a measured one from the Crystallography Open Database"}, "values": {"electron_mass_mₑ": 1.3, "electron_masses_by_direction_mₑ": {"along a": 0.76, "along c": 1.1, "along b": 7.2}, "electron_density_of_states_mass_mₑ": 1.4, "effective_density_of_conduction_states_at_300_K_per_cm3": 4.3e+19, "conduction_bottom_at": "Γ", "distance_to_the_next_conduction_band_eV": 0.0, "hole_mass_mₑ": 3.1, "hole_masses_by_direction_mₑ": {"along a": 1.6, "along c": 3.1, "along b": 32}, "hole_density_of_states_mass_mₑ": 5.5, "effective_density_of_valence_states_at_300_K_per_cm3": 3.2e+20, "valence_top_at": "zone-boundary point k = (0, 0.5, 0.5)", "distance_to_the_next_valence_band_eV": 0.0}, "ground_state": {"method": "r²SCAN", "program": "dft", "energy_above_hull_meV_per_atom": 0, "magnetic_order": "none"}, "notes_on_the_results": {"notes": ["Two bands meet at the valence top, to within 5 meV.", "The remaining notes are on the crystal's structure and ground state.", "Learned potentials relaxed some other structures of this formula and put them higher, and DFT didn't calculate them, so one may still be lower."]}, "run_times": {"this_property": ["r²SCAN single point with band energies, 5 runs (56 atoms, 12 k-points): from 24 s (bands at 22 k-points) to 2.2 min (bands at 320 k-points) on 16 vCPUs (AMD EPYC), summing to 7.1 min.", "r²SCAN single point with band energies (56 atoms, 12 k-points, bands at 1 k-point): 27 s on 4 vCPUs (AMD EPYC).", "BoltzTraP2, band interpolation and Boltzmann transport (56 atoms, 12 bands, 199 irreducible k-points): 4 s on 4 vCPUs (Intel Xeon).", "Together these used 1.9 vCPU-hours."]}}